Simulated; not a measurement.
{"formula": "YMn6As4", "space_group": "P-6m2", "property": "electric field gradients and quadrupole couplings", "method": {"name": "r²SCAN", "program": "dft", "known_error": "In our tests on 74 crystals, none a known magnet or with a U, 83 quadrupole couplings lay typically 10% from the measured ones, but small ones can be far off, and in four salts with nearly degenerate d orbitals Fe's Mössbauer splittings were mostly 1.6 to 3 times too large."}, "notes": ["The gradients are for atoms at rest. Vzz is the tensor's principal value of largest size. A coupling is the size of eQVzz/h, for the isotope's tabulated quadrupole moment Q (Stone, IAEA, INDC(NDS)-0833, 2021). A site's number counts its element's sites in the structure's order.", "The remaining notes are on the crystal's structure and ground state.", "r²SCAN can give a metal moments that are too large, or that the real one lacks, and can choose the wrong order.", "r²SCAN's large moments on Mn made several metals' volumes over 5% too large in our tests."], "caution": "Some of these results are doubtful; see the notes after them.", "structure": {"cell": {"a": 7.491, "c": 3.803}, "sites": [["Y", "1a", 0, 0, 0], ["Mn", "3j", 0.537, 0.463, 0], ["Mn", "3k", 0.2045, 0.7955, 0.5], ["As", "1c", "1/3", "2/3", 0], ["As", "3k", 0.8233, 0.1767, 0.5]], "relaxed_in": "r²SCAN", "starting_structure": "a calculated one from the Alexandria database"}, "values": {"sites": {"Y": {"Vzz_1e21_V_per_m2": -2.3, "asymmetry": 0.19}, "Mn1": {"Vzz_1e21_V_per_m2": 0.95, "asymmetry": 0.12, "isotope": "55Mn", "quadrupole_coupling_size_MHz": 7.56, "highest_NQR_line_MHz": 2.26}, "Mn2": {"Vzz_1e21_V_per_m2": -2.19, "asymmetry": 0.74, "isotope": "55Mn", "quadrupole_coupling_size_MHz": 17.5, "highest_NQR_line_MHz": 4.83}, "As1": {"Vzz_1e21_V_per_m2": -5.09, "asymmetry": 0.98, "isotope": "75As", "quadrupole_coupling_size_MHz": 38.3, "highest_NQR_line_MHz": 22.0}, "As2": {"Vzz_1e21_V_per_m2": -3.78, "asymmetry": 0.42, "Vzz_axis": "at right angles to c", "isotope": "75As", "quadrupole_coupling_size_MHz": 28.4, "highest_NQR_line_MHz": 14.6}}}, "ground_state": {"method": "r²SCAN", "program": "dft", "energy_above_hull_meV_per_atom": 59, "magnetic_order": "ferrimagnetic"}, "notes_on_the_results": {"notes": ["By Löwdin's projections, As1's p orbital along the axis of Vzz holds 1.45 electrons, and the two across it 1.43 each on average; As2's p orbital along the axis of Vzz holds 1.39 electrons, and the two across it 1.40 each on average. These counts move charge from anions to cations, so they compare only between sites with like neighbours, and to about 0.03 electron. In our tests an imbalance of under 0.2 electron followed the gradient poorly.", "At Y, Mn1 and Mn2, a coarser mesh of k-points may change the gradient by up to a quarter, or by 0.04 × 10²¹ V/m² where it is small.", "The gradients are those of the magnetic state, whose order, uneven filling of the orbitals or slight distortion can give a site a gradient or an asymmetry that the structure's symmetry forbids. Where it makes a site's atoms differ, the largest is given. Vzz runs from −3.78 to −1.55 at As2, from −0.83 to +0.95 at Mn1 and from −2.19 to −1.22 at Mn2. An NQR line leaves out the hyperfine field of that order, which would split it.", "Where the asymmetry is near 1, Vzz's sign and axis say little.", "The remaining notes are on the crystal's structure and ground state.", "A non-collinear magnetic order, of which none was calculated, is likely to be lower.", "In its magnetic order, a distortion shifts atoms by up to 0.06 Å, which is averaged out in the structure that is given."]}, "run_times": {"this_property": ["r²SCAN single point with electric field gradients, 2 runs (11 atoms, spin-polarised): 57 s (480 k-points) and 95 s (1,040 k-points) on 16 vCPUs (AMD EPYC).", "r²SCAN single point (11 atoms, 480 k-points, spin-polarised): 61 s on 16 vCPUs (AMD EPYC).", "Together these used 57 vCPU-minutes."]}}